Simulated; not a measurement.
{"step": "HiPr-amd* → iPr-amd* + H*", "abbreviations": {"HiPr-amd": "N,N'-diisopropylacetamidine, C8H18N2", "iPr-amd": "N,N'-diisopropylacetamidinate, C8H17N2"}, "face": "CoSi(100)", "about": "Part of a network of reactions for the thermal atomic layer deposition of CoSi on itself. The slab was cut from the crystal at rev-vdW-DF2's lattice (a = 4.419 Å), and is 7.5 Å thick, with its lowest 50% of atoms held and Co and Si outermost. In rev-vdW-DF2 it had the lowest surface energy, by only 1 to 3%, of 29 endings of 6 low-index faces that aren't polar, each in its smallest cell, at chemical potentials midway between those of the film's equilibria with its two neighbouring solids. In rev-vdW-DF2's tests of this slab with Cl, CO and an adatom, a finer k-mesh than the energies' moved an energy of adsorption by up to 0.008 eV (0.5%), a wider cell (where the site was the same) by 0.005 eV (0.3%), and more held layers by 0.01 eV (0.7%), where the percentages are of those energies' mean size. The clean slab has no moment in rev-vdW-DF2, but r²SCAN+rVV10 has a magnetic state that is 20 meV an atom lower, which isn't used.", "method": "Plane-wave PAW DFT in our DFT code. rev-vdW-DF2 made the structures and vibrations, from starts that learned potentials proposed, and r²SCAN+rVV10, optB88-vdW and RPBE are single points on those structures. optB88-vdW is close kin to rev-vdW-DF2, so their agreement shows little, and RPBE has no dispersion, so it binds large fragments too weakly. A star marks what is adsorbed. Each fragment is alone in its cell on a clean face, where a film that grows is crowded and rough. Energies are electronic, with no zero-point energy unless they say so. The slab is Co64Si64, with its lowest 64 atoms held, in a cell of 1.56 nm² by 25 Å, with a dipole correction. Its k-mesh is 2×2 shifted for structures and 2×2 shifted for energies, which are extrapolated from a Gaussian smearing of 0.2 eV. Each energy had a search for lower electronic states. rev-vdW-DF2's also tested for a magnet, and the other methods have spin only where it found one. Wavenumbers are with the slab held still, so by the reduced mass the stretch of a bond to one of its atoms is too low, by up to about half where that atom is much the lighter. Reactants and products are each at their lowest found, and apart, from runs that aren't among those timed here. Free molecules and solids were relaxed in rev-vdW-DF2 too, in cells and meshes of their own, and each method has one cutoff for them and the slab. Atoms count as bonded within 1.22 times the sum of their covalent radii plus 0.1 Å, and hollows of different stacking aren't told apart.", "search": "The learned potential PET-MAD began 18 scans and 40 guesses with the bonds half made, and refined the lowest, which it also tried at 24 other places. Another learned potential climbed from 32 copies of the lowest tops. DFT tried 4 of the lowest paths, and a lower one may exist. Moves between sites and conformers are taken to be faster than the step. One calculator jumped between all these structures, which is the likely cause of any warning on its trajectory's energy.", "known_errors": ["Against 15 barriers of small molecules on Ru, Rh, Ir and NiAl, derived from measurements (three are those of functionals that match molecular beams, one of them RPBE), the mean absolute error was 0.41 eV (46% of the mean size) in rev-vdW-DF2, 0.50 (55%) in r²SCAN+rVV10, 0.35 (39%) in optB88-vdW and 0.16 (18%) in RPBE. On average rev-vdW-DF2 put the 7 from the gas 0.56 eV (77%) too low, the 5 splittings on the surface 0.29 eV (31%) too low and the 3 recombinations 0.28 eV (22%) too high. In rev-vdW-DF2, 29 differences between them of over 0.2 eV (0.87 on average) were 58% off, and 86% had the right sign. So rev-vdW-DF2 missed our pass mark (0.2 eV and 25%, with differences under 50% off and 85% right in sign). RPBE met it. Trends between faces are barely tested. No measured case had a halogen, a precursor or a large ligand, or was on Mo or a silicide.", "A random 162 steps were searched again on PET-MAD alone, about three times as hard and from another seed. In rev-vdW-DF2 its top was over 0.1 eV lower (about 14% of a typical barrier) in 24, and that much higher in 11. Only 10 of the lower ones were converged saddles that lead to the products, and those were at most 0.5 eV lower.", "As a test of the program alone, VASP made r²SCAN+rVV10 single points on the same structures for 1099 steps of smaller fragments without spin. Its barriers differed from our DFT code's by a mean 0.004 eV (0.6% of their mean size), and by at most 0.03."], "outcome": "The top is a saddle that was converged on DFT's forces, with a negative curvature along its mode. DFT relaxations from its two sides gave the structures before and after it. Those could stop at 0.05 eV/Å, so either may be a shelf and no true minimum.", "top_above_the_reactants_eV": {"rev-vdW-DF2": 0.63, "r²SCAN+rVV10": 0.74, "optB88-vdW": 0.63, "RPBE": 0.41, "range": "0.33 eV, 55% of their mean size (0.11 eV without RPBE)"}, "top_above_the_free_molecule_eV": {"rev-vdW-DF2": -1.31, "r²SCAN+rVV10": -1.53, "optB88-vdW": -1.36, "RPBE": 0.56, "range": "2.09 eV, 176% of their mean size (0.22 eV without RPBE)", "signs": "differ, but only by RPBE's"}, "reaction_energy_eV": {"rev-vdW-DF2": -0.31, "r²SCAN+rVV10": -0.23, "optB88-vdW": -0.37, "RPBE": -0.57, "range": "0.34 eV, 92% of their mean size (0.14 eV without RPBE)", "signs": "agree"}, "rates": {"about": "By transition-state theory, at kT/h over the highest in free energy of the top and the two sides, with no tunnelling, diffusion or count of equivalent paths. Where two fragments meet, a constant is per site, and is to be multiplied by both coverages. The adsorbate's atoms vibrate harmonically on a rigid slab, with imaginary modes and those under 50 cm⁻¹ raised to that, which understates the entropy of what is loosely bound.", "°C": [200, 300, 400], "forward": {"rev-vdW-DF2_zero_point_change_to_the_top_eV": -0.11, "rev-vdW-DF2_prefactor_over_the_top_at_300_°C_per_s": "4.4e+13", "log10_rate_constant_per_s": {"rev-vdW-DF2": [8.0, 9.1, 9.8], "r²SCAN+rVV10": [6.9, 8.1, 9.0], "optB88-vdW": [8.0, 9.1, 9.8], "RPBE": [10.4, 11.0, 11.5], "range": [3.5, 2.9, 2.5], "range_without_RPBE": [1.1, 1.0, 0.8]}}, "backward": {"rev-vdW-DF2_zero_point_change_to_the_top_eV": -0.02, "rev-vdW-DF2_prefactor_over_the_top_at_300_°C_per_s": "8.8e+12", "log10_rate_constant_per_s": {"rev-vdW-DF2": [3.1, 4.9, 6.1], "r²SCAN+rVV10": [2.8, 4.6, 5.9], "optB88-vdW": [2.4, 4.3, 5.6], "RPBE": [2.8, 4.6, 5.9], "range": [0.7, 0.6, 0.5], "range_without_RPBE": [0.7, 0.6, 0.5]}}, "from_the_gas": {"about": "Of an ideal gas that is trapped at every collision, and then either leaves or takes this step, on 15 sites a nm².", "collisions_per_site_and_s_at_10_Pa": [6800.0, 6200.0, 5700.0], "log10_chance_per_collision": {"rev-vdW-DF2": [0.0, 0.0, 0.0], "r²SCAN+rVV10": [0.0, 0.0, 0.0], "optB88-vdW": [0.0, 0.0, 0.0], "RPBE": [-12.1, -11.1, -10.4], "range": [12.1, 11.1, 10.4], "range_without_RPBE": [0.0, 0.0, 0.0]}}}, "in_rev-vdW-DF2": {"apart": {"HiPr-amd*": "C to 1 Co; N to 1 Si; N to 1 Co", "iPr-amd*": "N to 1 Co; N to 1 Si", "H*": "H to 1 Co and 1 Si"}, "along_the_path": {"before": {"eV_against_the_top_on_the_structures_mesh": -0.13, "parting_N17–H18_Å": 1.08, "bonded": "N to 1 Si; N to 1 Co; H to 1 Co"}, "top": {"eV_against_the_top_on_the_structures_mesh": 0.0, "parting_N17–H18_Å": 1.36, "bonded": "N to 1 Si; N to 1 Co; H to 1 Co"}, "after": {"eV_against_the_top_on_the_structures_mesh": -0.54, "parting_N17–H18_Å": 2.21, "bonded": "N to 1 Si; N to 1 Co; H to 1 Co and 1 Si"}}, "at_the_top": {"bonds_to_the_slab_Å": {"N6–Si(s)": [1.87], "N17–Co(s)": [2.02], "H18–Co(s)": [1.57]}, "own_bonds_Å": {"C1–C5": 1.5, "C5–N6": 1.34, "N6–C7": 1.49, "C7–C9": 1.53, "C7–C13": 1.53, "C5–N17": 1.35, "N17–C19": 1.5, "C19–C21": 1.53, "C19–C25": 1.53}, "bader_charge_e": -0.43, "bader_charges_e": {"C1": 0.03, "C5": 0.99, "N6": -1.36, "C7": 0.32, "C9": 0.02, "C13": 0.02, "N17": -1.04, "C19": 0.3, "C21": 0.02, "C25": 0.02}, "work_function_eV": {"clean": 4.79, "with_it": 3.7}, "d_band_centre_of_the_bonded_atoms_when_clean_eV": -1.05, "largest_move_of_a_slab_atom_Å": 0.14, "wavenumbers_cm-1": "986i 45 56 65 80 95 112 152 163 168 173 186 203 215 229 262 272 314 338 379 399 418 436 486 564 597 697 717 775 804 869 900 905 914 931 932 990 1011 1038 1113 1117 1123 1127 1152 1169 1302 1309 1322 1341 1346 1350 1359 1371 1374 1410 1420 1424 1427 1435 1439 1443 1446 1447 1456 1461 1486 1695 2870 2920 2927 2936 2941 2942 2960 2987 3000 3001 3004 3011 3014 3018 3028 3075 3114", "structure_Å": "C1 0.00 0.00 4.15; H2 0.16 1.09 4.21; H3 -0.94 -0.22 4.65; H4 0.80 -0.50 4.69; C5 -0.04 -0.40 2.70; N6 -1.18 -0.30 1.99; C7 -2.53 -0.25 2.62; H8 -3.20 -0.32 1.74; C9 -2.87 1.09 3.29; H10 -3.97 1.15 3.42; H11 -2.41 1.22 4.28; H12 -2.57 1.93 2.64; C13 -2.85 -1.49 3.44; H14 -3.93 -1.50 3.67; H15 -2.62 -2.40 2.86; H16 -2.31 -1.55 4.40; N17 1.08 -0.78 2.06; H18 0.97 -1.96 1.38; C19 2.44 -0.84 2.70; H20 3.09 -1.03 1.83; C21 2.92 0.49 3.28; H22 2.66 1.32 2.61; H23 2.52 0.71 4.28; H24 4.01 0.46 3.35; C25 2.61 -2.04 3.62; H26 3.68 -2.15 3.87; H27 2.30 -2.97 3.11; H28 2.05 -1.97 4.57; Si(s) -1.08 -0.10 0.13; Co(s) 1.07 -1.10 0.07"}}, "notes": ["Whatever has over nine atoms other than H is in a wider cell than the rest. Each energy is taken against its own cell's clean slab.", "In RPBE the reactant lies above the free molecule at this structure, so that method's rates here mean little.", "No barrier was sought between the gas and its adsorbed state."], "run_times": ["a search for a fragment's poses with the learned potential PET-MAD (156 atoms): 1,496 s on 16 vCPUs (AMD EPYC).", "a search for a step's saddles with the learned potential PET-MAD (156 atoms): 1,514 s on 16 vCPUs (Intel Xeon).", "rev-vdW-DF2 search for a saddle and its ends in our DFT code, with the learned potential PET-MAD choosing the steps, 2 runs (156 atoms): 650 to 4,397 s each on 16 vCPUs (AMD EPYC, Intel Xeon).", "rev-vdW-DF2 relaxation of a slab in our DFT code (128 atoms): 64 s on 16 vCPUs (AMD EPYC).", "rev-vdW-DF2 single point on a slab in our DFT code, with a search for lower electronic states, 3 runs (128 to 156 atoms): 55 to 1,913 s each on 16 vCPUs (AMD EPYC).", "r²SCAN+rVV10 single point on a slab in our DFT code, with a search for lower electronic states, 2 runs (128 to 156 atoms): 196 to 244 s each on 16 vCPUs (AMD EPYC).", "optB88-vdW single point on a slab in our DFT code, with a search for lower electronic states, 2 runs (128 to 156 atoms): 63 to 140 s each on 16 vCPUs (AMD EPYC).", "RPBE single point on a slab in our DFT code, with a search for lower electronic states, 2 runs (128 to 156 atoms): 38 to 44 s each on 16 vCPUs (AMD EPYC).", "searches for saddles and their ends with a learned potential, and not DFT (156 atoms): 21 s on one shared H100.", "rev-vdW-DF2 force constants of an adsorbate by finite differences in our DFT code, 5 runs (156 atoms): 1,012 to 2,326 s each on 16 vCPUs (AMD EPYC, Intel Xeon)."]}